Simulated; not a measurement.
{"formula": "Zn2SnO4", "space_group": "Imma", "property": "point defect", "of": {"defect": "Al on Sn's site"}, "method": {"name": "r²SCAN supercell at one k-point, searched from several starting structures in PBEsol, relaxed in VASP, given its energies by single points in our DFT code, corrected for its size, and set against HSE06's band edges", "program": "VASP 6.6.1 for the supercells' structures, with our DFT code for their energies, our DFT code for the band edges and the permittivity, and pydefect 0.10.1 for the correction", "known_error": "Twenty-four acceptors' levels were 0.26 eV from measured ones on average, and mostly too deep, and localised holes were up to 0.8 eV too deep; formation energies were 0.5 eV off for Schottky and Frenkel pairs, nearly all in halides, and a like calculation of neutral oxygen vacancies was 0.8 eV off. All those tests but the oxygen vacancies' had VASP's energies for the supercells, and not our DFT code's. The cells weren't relaxed again in our DFT code, which would usually change the energies only slightly."}, "notes": ["Charges from +1 to −1 were calculated, in a supercell of 84 atoms whose images lie 10.5 Å apart. There, at one mean-value k-point, away from Γ, VASP relaxed seven defect structures with PBEsol, and then, with r²SCAN, the best at each charge that the defect held. A relaxation stops, often at its first step in the second functional, once it is predicted to gain under 4 meV more in the first or 8 meV in the second, and that gain is counted. One that runs out of steps may have up to 50 meV left. The size correction (after Kumagai and Oba) uses a static permittivity of 10.7 to 11.2 by axis.", "The remaining notes are on the crystal's structure and ground state.", "The gap of an oxide of Zn, Cd, In or tetravalent Sn in r²SCAN is often half the real one."], "caution": "Some of these results are doubtful; see the notes after them.", "structure": {"cell": {"a": 5.996, "b": 6.236, "c": 8.672}, "sites": [["Zn", "4c", 0.25, 0.25, 0.25], ["Zn", "4e", 0, 0.25, 0.641], ["Sn", "4a", 0, 0, 0], ["O", "8h", 0, 0.0168, 0.2348], ["O", "8i", 0.2332, 0.25, 0.0008]], "relaxed_in": "r²SCAN", "starting_structure": "a calculated one from the Materials Project"}, "values": {"host_band_gap_eV": 2.82, "stable_charges": [0, -1], "further_charges_may_be_stable": true, "transition_levels": [{"charges": "0/-1", "above_valence_band_eV": 0.82, "below_conduction_band_eV": 2.0, "kind": "hole localised at the defect"}], "formation_energy_with_fermi_level_at_valence_band_top_eV": {"0": 1.88, "-1": 2.7}, "formation_energy_with_fermi_level_in_mid_gap_eV": 1.29, "growth_for_these_energies": {"favours_the_defect": "most", "chemical_potentials_from_elements_at_0_K_eV": {"Al": -6.85, "Sn": -3.41}, "in_equilibrium_with": ["the phases into which the crystal would decompose, in its place", "O₂ gas at 1000 K and 1 bar", "solid ZnO from the Materials Project", "solid ZnAl₂O₄ from the Materials Project"]}, "unpaired_electrons": {"0": 1, "-1": 0}}, "ground_state": {"method": "r²SCAN", "program": "our DFT code", "energy_above_hull_meV_per_atom": 19, "magnetic_order": "none"}, "notes_on_the_results": {"notes": ["Aligned by the mean electrostatic potential, HSE06's valence-band top lies 0.95 eV below r²SCAN's, and its conduction-band bottom 0.29 eV above r²SCAN's, whose gap is 1.58 eV with the supercell's settings. These values leave out spin–orbit coupling, which hardly changes the ground state's gap. Unless it is said below, a deep level stays put while those edges move, so its depth changes by that edge's shift.", "The formation energies and levels are from single points in our DFT code with r²SCAN, at the same k-point, on the structures that VASP relaxed: the perfect cell's and the defect's at charges of +1, 0 and −1, and also as the trapped hole distorts it. The elements' energies are our DFT code's too, as the chemical potentials are. The structures, the spins, the orbitals that decide which states count and the relaxation that follows a capture are VASP's. So are r²SCAN's own gap and band edges above, and the energy by which the perfect crystal traps a carrier, which therefore compares only roughly with the energies here.", "At the level (0/−1) the hole is localised on and around one O (one with 1 Al and 3 Zn neighbours). Its energy is taken from the orbital that it empties, in the distorted cell with that orbital filled, since r²SCAN would spread it out, and moves with the valence-band top from r²SCAN to HSE06. In our tests holes that spread this far over their neighbours came out 0.2 to 0.3 eV too deep in a cell of the usual size. It isn't known whether the defect can turn positive, since no starting structure put a second hole into the first one's distortion.", "At a charge of −1, it has 6 O at 1.90 to 1.98 Å, where Sn had 6 O at 2.04 to 2.09 Å. At a charge of 0 the defect has the localised hole. 34% of its orbital is on one O, with 20% on one Zn and 22% in all on three more O nearby. The first O's bond to Al, of 1.91 Å, lengthens by 0.08 Å, and its 3 bonds to Zn, of 1.95 to 2.06 Å, change by between −0.02 and +0.07 Å.", "These energies put the crystal 19 meV per atom above its competing phases of other formulas, which is within the functional's error, so it is taken as level with them, which narrows the chemical potentials' range or fixes them.", "The following capture's numbers are only for information, and aren't settled, since the carrier is loosely trapped, and in GaN such a one's emission came out 0.8 eV too low. At a charge of 0 the defect can capture an electron from the conduction-band bottom, which frees 2.00 eV. The atoms then move, by 1.3 amu^½ Å in mass-weighted distance, and give 0.61 eV to phonons, so the emission peaks at 1.38 eV. Of that relaxation, 0.28 eV is the correction for the cell's size, mostly for the ions' polarisation beyond it. The motion and its forces are only those within the cell. By the forces that set off that motion, the phonons' mean energy is 60 meV, and so the Huang–Rhys factor is 10. That makes the band 0.45 eV wide at half its height in the cold, and 0.50 eV at 300 K. The two states' parabolas cross 0.78 eV up, which is the classical barrier to capture without light. Any error in HSE06's gap passes into these energies.", "By this method a hole also traps itself in the perfect crystal, by perhaps 0.28 eV, so no more than the rest of its depth binds it to the defect.", "O₂ is taken as no richer than at 1000 K and 1 bar, and all else is at 0 K. With the Fermi level less than 0.12 eV below the conduction-band bottom its energy is below zero, so it would form until it had pushed the Fermi level back.", "Only the nearest neighbours are listed, so longer bonds may be left out. HSE06 often makes so wide a gap too narrow, by a few tenths of an eV or, in the widest, by over 2 eV, so levels may lie further from one edge or both than is given, and one just inside the true gap may be missed. The edges' error also passes into the formation energies of charged states, and of those with a shallow or localised carrier.", "The remaining notes are on the crystal's structure and ground state.", "Learned potentials relaxed some other structures of this formula and put them higher, and DFT didn't calculate them, so one may still be lower."]}, "run_times": {"this_property": ["Our DFT code, r²SCAN single point, 6 runs: from 7 s (14 atoms, 4×4×4 k-mesh) to 64 s (84 atoms, 1 k-point, spin-polarised) on 4 vCPUs, summing to 3.4 min.", "Our DFT code, HSE06 single point (14 atoms, 4×4×4 k-mesh): 36 s on 16 vCPUs (AMD EPYC).", "Our DFT code, r²SCAN single point with band energies, 2 runs (14 atoms, 5×5×5 k-mesh): 9 s (bands at 4 k-points) and 10 s (bands at 16 k-points) on 4 vCPUs.", "Our DFT code, r²SCAN DFPT Γ-point phonons, permittivity and Born charges with their ground state (14 atoms, 5×5×5 k-mesh, further k-points of its own for the field's response): 59 s on 16 vCPUs (AMD EPYC).", "pydefect, finite-size charge corrections, 14 runs: 2 to 4 s each on 4 vCPUs (AMD EPYC), summing to 38 s.", "Its runs, timed or not, include those on the perfect crystal, and any on an element, but not those behind its hull of competing phases."]}}